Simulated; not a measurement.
{"formula": "Ru4Al3P", "space_group": "Pmmm", "property": "relaxed structure and formation energy", "method": {"name": "r²SCAN", "program": "dft", "known_error": "On alloys and other crystals with few anions or none in our tests, it missed measured formation enthalpies by 0.05 eV per atom and volumes by 1.5% on average. Its competing phases and elements may have used any of our builds. Put on one zero, their energies agreed within 0.13 meV per atom in nine of ten, but about one magnetic run in fifty ended in another state."}, "notes": ["A learned potential took the relaxation's first steps, and DFT finished it. No distortion of lower symmetry was looked for, except any that an order of spins or orbitals brings, so the crystal may be unstable against one.", "The hull is built from a list of measured and predicted phases of these elements, in the same method. Most of those were relaxed by a learned potential and then loosely by DFT, which in a few left the potential's cell as it was.", "In our tests the cohesive energies of 22 transition metals missed by 0.4 eV per atom on average, and a compound carries its elements' errors in proportion.", "The states at the Fermi level are averaged over about 0.1 eV.", "A label such as Ru1 counts that element's sites, in the structure's order.", "The formation energy is relative to hcp Ru, fcc Al and black P (measured enthalpies usually start from red P or else from white P, which lies higher).", "Our list of phases has no other structure of this formula, so none was compared."], "values": {"formation_energy_eV_per_atom": -0.698, "energy_above_hull_meV_per_atom": 10, "cohesive_energy_eV_per_atom": 5.62, "band_gap_eV": 0.0, "states_at_fermi_level_per_eV_per_atom": 0.44, "unenhanced_sommerfeld_coefficient_mJ_per_K2_per_mol_of_atoms": 1.04, "density_g_per_cm3": 8.3, "volume_Å3_per_atom": 12.92, "magnetic_order": "none", "dimensions_of_bonding": 3, "is_polar": false, "nearest_neighbours_Å": {"Ru–P": 2.41, "Ru–Al": 2.51}, "neighbours": {"Ru1": "8 Al (4 at 2.51 and 4 at 2.57 Å) and 6 Ru (2 at 2.95 and 4 at 3.09 Å)", "Ru2": "4 P at 2.57 Å, 4 Al at 2.60 Å and 6 Ru (4 at 2.84 and 2 at 2.95 Å)", "Ru3": "2 P at 2.41 Å, 6 Al (4 at 2.58 and 2 at 2.70 Å) and 6 Ru (2 at 2.84, 2 at 2.95 and 2 at 3.09 Å)", "Al1": "8 Ru (4 at 2.57 and 4 at 2.70 Å) and 6 Al (4 at 2.92 and 2 at 2.95 Å)", "Al2": "8 Ru (2 at 2.51, 4 at 2.58 and 2 at 2.60 Å) and 4 Al (2 at 2.92 and 2 at 2.95 Å)", "P": "8 Ru (4 at 2.41 and 4 at 2.57 Å) [PRu₈ cube]"}, "lowest_mixture_of_other_formulas": [{"formula": "Ru6Al5P", "space_group": "Immm", "share_of_atoms": 0.9, "formation_energy_eV_per_atom": -0.717, "structure_is_by_analogy": true}, {"formula": "RuP", "space_group": "Pnma", "share_of_atoms": 0.1, "formation_energy_eV_per_atom": -0.631, "structure_is_from": "the Materials Project"}], "energy_above_that_mixture_meV_per_atom": 10}, "structure": {"cell": {"a": 2.952, "b": 4.203, "c": 8.33}, "sites": [["Ru", "1a", 0, 0, 0], ["Ru", "1c", 0, 0, 0.5], ["Ru", "2r", 0, 0.5, 0.2714], ["Al", "1f", 0.5, 0.5, 0], ["Al", "2s", 0.5, 0, 0.2433], ["P", "1h", 0.5, 0.5, 0.5]], "relaxed_in": "r²SCAN", "before_relaxation": {"source": "a guess, made by putting other elements into another crystal's structure, and relaxing or resizing it with learned potentials", "space_group": "Pmmm", "cell": {"a": 2.949, "b": 4.194, "c": 8.353}, "sites": [["Ru", "1a", 0, 0, 0], ["Ru", "1c", 0, 0, 0.5], ["Ru", "2r", 0, 0.5, 0.2706], ["Al", "1f", 0.5, 0.5, 0], ["Al", "2s", 0.5, 0, 0.244], ["P", "1h", 0.5, 0.5, 0.5]]}}, "notes_on_the_results": {"notes": ["Through its 4 P, Ru2 shares edges with 8 Ru, and corners with 12 Ru (Ru–P–Ru 111 to 180°). Through its 2 P, Ru3 shares edges with 3 Ru, and corners with 8 Ru (Ru–P–Ru 76 to 180°). That count leaves out Al.", "The relaxed crystal is itself among the listed phases, one built by analogy with a form of Ru₄Al₃Ge.", "No lower state came from starting with parallel or opposed spins."]}, "run_times": {"relaxation_and_ground_state": ["The learned potential PET-MAD, first guess at the structure, which DFT may not use (8 atoms): 11 s on 4 vCPUs (AMD EPYC).", "r²SCAN single point, 9 runs (8 atoms): from 6 s (288 k-points, light settings) to 14 s (840 k-points) on 4 vCPUs (AMD EPYC), summing to 84 s.", "r²SCAN single point, 4 runs (16 atoms, spin-polarised, light settings): from 8 s to 13 s (both of those: 168 k-points) on 16 vCPUs (AMD EPYC), summing to 39 s.", "r²SCAN relaxation, 2 runs (8 atoms): 7 s (378 k-points, 6 steps) and 11 s (840 k-points, 4 steps) on 16 vCPUs (AMD EPYC).", "r²SCAN single point with band energies (8 atoms, 420 k-points, bands at 366 k-points): 7 s on 16 vCPUs (AMD EPYC).", "Together these used 23 vCPU-minutes."]}}